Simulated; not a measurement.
{"material": "amorphous In₃₁Sn₂₇Ga₂₃Zn₁₉ oxide", "nominal_atomic_percent": {"Ga": 9.06, "In": 12.2, "O": 60.63, "Sn": 10.63, "Zn": 7.48}, "how_its_cells_were_made": "The learned potential PET-MAD-S 1.6 cooled 6 melts of about 103 atoms (starting temperature 3500 to 4100 K) at 78 to 89 K/ps, with its pressure corrected to DFT's, to 45% of their starting temperature, and then to 300 K in a few ps. VASP, in r²SCAN+rVV10 without spin, then relaxed each glass's atoms and volume at 0 K. Springs kept the hot anions from pairing. So fast a quench leaves more disorder than a real glass has, and the composition may really crystallise or unmix.", "cell": "Number 3 of 6. One cell's values scatter about the glass's.", "atoms_in_the_cell": {"Ga": 9, "In": 13, "O": 63, "Sn": 11, "Zn": 8}, "structure": {"method": "A learned potential's quench, last relaxed in r²SCAN+rVV10 by our DFT code.", "cubic_cell_side_angstrom": 10.827, "positions_angstrom": {"Ga": [[1.58, 9.01, 6.05], [0.64, 6.89, 2.59], [4.74, 0.5, 4.08], [7.86, 8.99, 4.68], [1.46, 9.58, 0.85], [3.34, 0.97, 1.25], [1.92, 1.2, 4.65], [9.33, 8.48, 7.0], [6.32, 4.12, 8.27]], "In": [[6.54, 7.67, 9.49], [3.23, 6.41, 4.37], [1.08, 3.29, 7.51], [9.1, 9.78, 10.2], [0.16, 4.31, 0.19], [7.81, 6.06, 4.01], [9.12, 2.15, 8.63], [10.0, 0.82, 5.61], [0.67, 7.59, 9.24], [5.92, 8.21, 2.22], [10.61, 1.44, 1.86], [5.35, 8.38, 6.17], [4.02, 3.82, 6.0]], "O": [[10.05, 4.03, 8.3], [9.66, 7.01, 2.37], [5.79, 3.2, 6.75], [4.65, 4.82, 8.78], [7.1, 2.89, 9.49], [1.52, 3.35, 9.77], [10.59, 9.47, 5.9], [8.22, 0.06, 4.62], [7.86, 8.28, 0.22], [6.92, 1.19, 0.86], [2.02, 7.95, 7.52], [0.89, 2.71, 5.39], [10.14, 6.16, 10.13], [2.96, 10.51, 8.69], [0.7, 3.36, 2.23], [8.1, 0.37, 9.11], [3.53, 9.99, 0.96], [3.64, 4.53, 0.7], [9.71, 2.43, 10.74], [10.73, 8.79, 0.22], [9.13, 4.61, 1.25], [9.34, 4.72, 4.8], [1.12, 8.71, 2.52], [5.86, 9.82, 10.0], [7.44, 5.72, 9.9], [8.68, 2.17, 2.62], [6.55, 4.44, 4.33], [6.12, 1.71, 3.76], [4.29, 1.7, 10.45], [7.56, 5.02, 7.25], [0.04, 1.38, 7.69], [10.44, 9.36, 8.52], [3.01, 0.2, 3.41], [3.15, 2.53, 7.86], [9.29, 10.72, 1.37], [7.44, 9.31, 6.53], [3.67, 1.84, 5.29], [2.96, 8.42, 4.98], [4.74, 7.97, 8.26], [6.28, 3.89, 1.29], [1.47, 0.64, 0.87], [6.98, 6.44, 2.12], [2.04, 0.02, 6.25], [4.48, 6.33, 6.12], [0.29, 0.73, 3.83], [1.44, 5.87, 1.3], [3.81, 2.37, 2.31], [8.28, 7.71, 8.36], [3.77, 4.44, 3.85], [7.91, 9.13, 2.81], [8.4, 1.92, 6.56], [2.38, 6.02, 9.49], [5.62, 10.23, 2.78], [1.12, 6.14, 4.2], [2.31, 8.28, 10.51], [2.34, 4.9, 6.75], [3.75, 7.31, 2.47], [8.93, 7.5, 5.19], [5.63, 0.79, 7.93], [10.41, 6.76, 7.34], [4.9, 7.56, 0.11], [4.95, 10.41, 5.75], [6.29, 7.81, 4.42]], "Sn": [[5.45, 3.46, 2.98], [7.97, 3.0, 0.86], [3.98, 9.27, 9.91], [8.48, 6.42, 0.77], [3.5, 3.44, 9.78], [3.23, 6.49, 0.55], [3.82, 0.74, 7.11], [8.98, 5.76, 8.42], [6.23, 0.97, 9.82], [7.54, 0.4, 2.68], [3.33, 6.37, 7.79]], "Zn": [[7.07, 0.43, 6.61], [7.59, 3.55, 5.75], [1.03, 10.69, 8.25], [2.54, 3.87, 2.28], [9.75, 8.99, 2.14], [2.97, 9.13, 3.13], [10.48, 6.18, 5.5], [10.72, 3.73, 3.98]]}}, "density": {"method": "The volume that VASP's r²SCAN+rVV10 gave after the learned potential's quench.", "known_error": "It was 4% from the measured density (root mean square) in 45 oxide glasses and dense films.", "g_per_cm3": 6.48}, "thermal_conductivity": {"method": "Calculated by the harmonic theory of Allen and Feldman, in r²SCAN+rVV10 without spin, by our plane-wave PAW DFT code. That relaxed the cell's atoms again at its volume, to 0.003 eV/Å, and found its force constants by perturbation theory, at 500 eV and Γ. They were interpolated to 4×4×4 wavevectors, with the long-ranged forces of the Born charges. A mode's diffusivity sums its couplings to the others by the heat flux, and we gave that sum's delta function a Gaussian's standard deviation of 1 meV, which is four spacings of the lower half of the modes. The modes have Bose–Einstein statistics, and the structure is frozen at every temperature. Anharmonicity, the long free paths of sound waves, any electrons' heat and a film's interfaces are left out.", "known_error": "It usually reads low, and it failed its check on films. For about 55 bulk oxide glasses at room temperature, it gave a median 0.8 of the measured value, and 0.65 to 1.1 for eight in ten. About a quarter of those were measured as diffusivities, which we multiplied by our own heat capacities. For 19 oxide and nitride films the median was 0.8 too, but that range was 0.5 to 1.6, and it predicted the changes between one laboratory's films no better than assuming none. In–Zn and In–Ga–Zn oxides read 0.45 to 0.75, and no oxide of Hf or Zr could be checked. Other temperatures are nearly unchecked, and the cold values can be much lower still, as Si₃N₄'s was at 100 K.", "at_300_k_w_per_m_k": 0.856, "along_x_y_and_z_at_300_k_w_per_m_k": [0.895, 0.872, 0.803], "by_temperature_w_per_m_k": {"100 K": 0.463, "150 K": 0.619, "200 K": 0.729, "250 K": 0.804, "300 K": 0.856, "400 K": 0.919, "500 K": 0.953, "600 K": 0.973}}, "dielectric_response": {"method": "Perturbation theory in r²SCAN+rVV10 by our DFT code, on a shifted 2×2×2 mesh, with the ions' part from the harmonic modes at Γ. One soft mode can dominate that part in a cell.", "known_error": "These weren't themselves checked against measurements. In 356 oxide cells both constants were a median 2% above those of a method in VASP, whose static constant erred by about 25% against measured oxides. That one was 1.6 to 1.8 times too high for five of nine films with much La or Zr, and only 0.4 to 0.6 of the four highest measured constants, those of Nb₂O₅, SrTa₂O₆, LaLuO₃ and a bismuth borate.", "electronic_dielectric_constant": 4.34, "static_dielectric_constant": 17.5, "mean_born_charges_e": {"Ga": 2.98, "In": 3.36, "O": -2.1, "Sn": 4.03, "Zn": 2.21}}, "run_times": ["r²SCAN+rVV10 relaxation, perturbation theory with a field and Allen–Feldman sums in our DFT code (104 atoms): 814 s on 16 vCPUs (AMD EPYC)."]}